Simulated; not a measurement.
{"step": "CH3CH(CH3)O* → CH3C(CH3)O* + H*", "face": "C49-TiSi₂(021)", "about": "Part of a network of reactions for the thermal atomic layer deposition of TiSi2 on itself. The slab was cut from the crystal at rev-vdW-DF2's lattice (a = 3.537, b = 13.585, c = 3.572 Å), and is 8.6 Å thick, with its lowest 56% of atoms held and Si outermost. In rev-vdW-DF2 it had the lowest surface energy, by only 0.1%, of 34 endings of 9 low-index faces that aren't polar, each in its smallest cell, at chemical potentials midway between those of the film's equilibria with its two neighbouring solids. In rev-vdW-DF2's tests of this slab with Cl, CO and an adatom, a finer k-mesh than the energies' moved an energy of adsorption by up to 0.010 eV (0.7%), a wider cell (where the site was the same) by 0.01 eV (0.8%), and more held layers by 0.04 eV (3.3%), where the percentages are of those energies' mean size. By rev-vdW-DF2's static energies this ending would take up more Si even at the film's Si-poor limit, so a lone fragment here binds to a face that would probably be partly covered. The solid TiSi2 of a cycle's reactions is the usual form, against which this one's static energy is -0.015 eV an atom in rev-vdW-DF2. The film is taken to be this form of the crystal, though it may grow in another, or be amorphous.", "method": "Plane-wave PAW DFT in our DFT code. rev-vdW-DF2 made the structures and vibrations, from starts that learned potentials proposed, and r²SCAN+rVV10, optB88-vdW and RPBE are single points on those structures. optB88-vdW is close kin to rev-vdW-DF2, so their agreement shows little, and RPBE has no dispersion, so it binds large fragments too weakly. A star marks what is adsorbed. Each fragment is alone in its cell on a clean face, where a film that grows is crowded and rough. Energies are electronic, with no zero-point energy unless they say so. The slab is Ti30Si60, with its lowest 50 atoms held, in a cell of 1.36 nm² by 25 Å, with a dipole correction. Its k-mesh is 2×2 shifted for structures and 3×3 for energies, which are extrapolated from a Gaussian smearing of 0.2 eV. Each energy had a search for lower electronic states. rev-vdW-DF2's also tested for a magnet, and the other methods have spin only where it found one. Wavenumbers are with the slab held still, so by the reduced mass the stretch of a bond to one of its atoms is too low, by up to about half where that atom is much the lighter. Reactants and products are each at their lowest found, and apart, from runs that aren't among those timed here. Atoms count as bonded within 1.22 times the sum of their covalent radii plus 0.1 Å, and hollows of different stacking aren't told apart.", "search": "The learned potential PET-MAD began 18 scans and 40 guesses with the bonds half made, and refined the lowest, which it also tried at 24 other places. Another learned potential climbed from 32 copies of the lowest tops. DFT tried 4 of the lowest paths, and a lower one may exist. Moves between sites and conformers are taken to be faster than the step. One calculator jumped between all these structures, which is the likely cause of any warning on its trajectory's energy.", "known_errors": ["Against 15 barriers of small molecules on Ru, Rh, Ir and NiAl, derived from measurements (three are those of functionals that match molecular beams, one of them RPBE), the mean absolute error was 0.41 eV (46% of the mean size) in rev-vdW-DF2, 0.50 (55%) in r²SCAN+rVV10, 0.35 (39%) in optB88-vdW and 0.16 (18%) in RPBE. On average rev-vdW-DF2 put the 7 from the gas 0.56 eV (77%) too low, the 5 splittings on the surface 0.29 eV (31%) too low and the 3 recombinations 0.28 eV (22%) too high. In rev-vdW-DF2, 29 differences between them of over 0.2 eV (0.87 on average) were 58% off, and 86% had the right sign. So rev-vdW-DF2 missed our pass mark (0.2 eV and 25%, with differences under 50% off and 85% right in sign). RPBE met it. Trends between faces are barely tested. No measured case had a halogen, a precursor or a large ligand, or was on Mo or a silicide.", "A random 162 steps were searched again on PET-MAD alone, about three times as hard and from another seed. In rev-vdW-DF2 its top was over 0.1 eV lower (about 14% of a typical barrier) in 24, and that much higher in 11. Only 10 of the lower ones were converged saddles that lead to the products, and those were at most 0.5 eV lower.", "As a test of the program alone, VASP made r²SCAN+rVV10 single points on the same structures for 1099 steps of smaller fragments without spin. Its barriers differed from our DFT code's by a mean 0.004 eV (0.6% of their mean size), and by at most 0.03."], "outcome": "The top is a saddle that was converged on DFT's forces, with a negative curvature along its mode. DFT relaxations from its two sides gave the structures before and after it. Those could stop at 0.05 eV/Å, so either may be a shelf and no true minimum.", "top_above_the_reactants_eV": {"rev-vdW-DF2": 1.58, "r²SCAN+rVV10": 1.72, "optB88-vdW": 1.61, "RPBE": 1.56, "range": "0.16 eV, 10% of their mean size (0.14 eV without RPBE)"}, "reaction_energy_eV": {"rev-vdW-DF2": 0.51, "r²SCAN+rVV10": 0.58, "optB88-vdW": 0.53, "RPBE": 0.68, "range": "0.17 eV, 30% of their mean size (0.07 eV without RPBE)", "signs": "agree"}, "rates": {"about": "By transition-state theory, at kT/h over the highest in free energy of the top and the two sides, with no tunnelling, diffusion or count of equivalent paths. Where two fragments meet, a constant is per site, and is to be multiplied by both coverages. The adsorbate's atoms vibrate harmonically on a rigid slab, with imaginary modes and those under 50 cm⁻¹ raised to that, which understates the entropy of what is loosely bound.", "°C": [200, 300, 400], "forward": {"rev-vdW-DF2_zero_point_change_to_the_top_eV": -0.18, "rev-vdW-DF2_prefactor_over_the_top_at_300_°C_per_s": "8.1e+12", "log10_rate_constant_per_s": {"rev-vdW-DF2": [-2.1, 0.6, 2.5], "r²SCAN+rVV10": [-3.6, -0.6, 1.5], "optB88-vdW": [-2.4, 0.3, 2.3], "RPBE": [-1.9, 0.7, 2.6], "range": [1.7, 1.3, 1.1], "range_without_RPBE": [1.5, 1.2, 1.0]}}, "backward": {"rev-vdW-DF2_zero_point_change_to_the_top_eV": -0.03, "rev-vdW-DF2_prefactor_over_the_top_at_300_°C_per_s": "4.6e+13", "log10_rate_constant_per_s": {"rev-vdW-DF2": [2.5, 4.5, 5.9], "r²SCAN+rVV10": [1.8, 3.9, 5.4], "optB88-vdW": [2.3, 4.4, 5.8], "RPBE": [4.4, 6.1, 7.3], "range": [2.6, 2.2, 1.9], "range_without_RPBE": [0.7, 0.6, 0.5]}}}, "in_rev-vdW-DF2": {"apart": {"CH3CH(CH3)O*": "O to 1 Si and 1 Ti", "CH3C(CH3)O*": "C to 1 Si; O to 1 Ti", "H*": "H to 1 Si"}, "along_the_path": {"before": {"eV_against_the_top_on_the_structures_mesh": -1.51, "parting_C5–H6_Å": 1.1, "bonded": "O to 1 Si and 1 Ti"}, "top": {"eV_against_the_top_on_the_structures_mesh": 0.0, "parting_C5–H6_Å": 1.6, "bonded": "H to 1 Si; O to 1 Ti"}, "after": {"eV_against_the_top_on_the_structures_mesh": -0.19, "parting_C5–H6_Å": 2.46, "bonded": "H to 1 Si; O to 1 Ti"}}, "at_the_top": {"bonds_to_the_slab_Å": {"H6–Si(s)": [1.58], "O11–Ti(s)": [1.92]}, "own_bonds_Å": {"C1–C5": 1.5, "C5–C7": 1.5, "C5–O11": 1.29}, "bader_charge_e": -0.72, "bader_charges_e": {"C1": 0.01, "C5": 0.74, "C7": 0.01, "O11": -1.2}, "work_function_eV": {"clean": 4.95, "with_it": 4.23}, "d_band_centre_of_the_bonded_atoms_when_clean_eV": 1.01, "largest_move_of_a_slab_atom_Å": 0.48, "wavenumbers_cm-1": "438i 69 88 120 129 163 178 228 262 446 467 672 737 889 890 938 1033 1075 1216 1326 1338 1347 1401 1413 1424 1435 1552 2913 2917 2980 2983 3029 3034", "structure_Å": "C1 0.00 0.00 2.78; H2 -0.67 0.52 2.08; H3 0.45 0.76 3.45; H4 -0.58 -0.70 3.39; C5 1.11 -0.69 2.05; H6 0.22 -1.70 1.17; C7 1.94 -1.71 2.78; H8 2.54 -2.30 2.07; H9 2.64 -1.17 3.45; H10 1.32 -2.38 3.39; O11 1.66 -0.06 1.07; Si(s) -0.01 -1.98 -0.38; Ti(s) 1.97 0.29 -0.80"}}, "notes_on_the_results": {"doubts": ["CH3C(CH3)O* moves an atom of the slab by 0.86 Å, so it doesn't simply lie on the face as that was cut."]}, "run_times": ["a search for a fragment's poses with the learned potential PET-MAD (101 atoms): 730 s on 16 vCPUs (AMD EPYC).", "a search for a step's saddles with the learned potential PET-MAD (101 atoms): 1,503 s on 16 vCPUs (Intel Xeon).", "rev-vdW-DF2 search for a saddle and its ends in our DFT code, with the learned potential PET-MAD choosing the steps, 2 runs (101 atoms): 1,354 to 2,492 s each on 16 vCPUs (Intel Xeon).", "rev-vdW-DF2 relaxation of a slab in our DFT code (90 atoms): 52 s on 16 vCPUs (Intel Xeon).", "rev-vdW-DF2 single point on a slab in our DFT code, with a search for lower electronic states, 3 runs (90 to 101 atoms): 31 to 655 s each on 16 vCPUs (AMD EPYC, Intel Xeon).", "r²SCAN+rVV10 single point on a slab in our DFT code, with a search for lower electronic states, 2 runs (90 to 101 atoms): 119 to 149 s each on 16 vCPUs (AMD EPYC).", "optB88-vdW single point on a slab in our DFT code, with a search for lower electronic states, 2 runs (90 to 101 atoms): 33 to 148 s each on 16 vCPUs (AMD EPYC, Intel Xeon).", "RPBE single point on a slab in our DFT code, with a search for lower electronic states, 2 runs (90 to 101 atoms): 38 to 44 s each on 16 vCPUs (AMD EPYC).", "searches for saddles and their ends with a learned potential, and not DFT (101 atoms): 29 s on one shared H100.", "rev-vdW-DF2 force constants of an adsorbate by finite differences in our DFT code, 2 runs (101 atoms): 549 to 1,503 s each on 16 vCPUs (Intel Xeon)."]}